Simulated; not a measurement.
{"formula": "HgZnS2", "space_group": "Cm", "property": "self-trapping of a carrier as a small polaron", "of": {"carrier": "hole"}, "method": {"name": "r²SCAN supercell at one k-point, searched from several distortions in PBEsol, with the carrier's self-interaction avoided by taking its energy from an orbital of the distorted, neutral cell and its forces from a run with a twentieth of it", "program": "VASP 6.6.1, with our DFT code for the permittivities", "known_error": "In 34 cases in oxides and halides, of which only three were free holes, it agreed with measurement on whether a carrier traps itself."}, "notes": ["Only a few of the crystal's bonds and sites were distorted, so a trap elsewhere isn't ruled out.", "The values leave out spin–orbit coupling."], "caution": "The crystal's structure or ground state is in some doubt; see the notes after the results.", "structure": {"cell": {"a": 13.21, "b": 3.96, "c": 6.98, "beta": 99.4}, "sites": [["Hg", "2a", 0, 0, 0], ["Hg", "2a", 0.2428, 0, 0.7271], ["Zn", "2a", 0.4916, 0, 0.4785], ["Zn", "2a", 0.7483, 0, 0.2392], ["S", "2a", 0.1968, 0, 0.0686], ["S", "2a", 0.4386, 0, 0.7799], ["S", "2a", 0.6703, 0, 0.5165], ["S", "2a", 0.9279, 0, 0.317]], "relaxed_in": "r²SCAN", "starting_structure": "a calculated one from the Alexandria database"}, "values": {"trapping_energy_eV": 0.0}, "ground_state": {"method": "r²SCAN", "program": "our DFT code", "energy_above_hull_meV_per_atom": 29, "magnetic_order": "none"}, "notes_on_the_results": {"notes": ["The supercell has 48 atoms, and its images lie 10.6 Å apart. In that cell, at one mean-value k-point, away from Γ, VASP relaxed five starting distortions with PBEsol, in which none bound the hole, and then the likeliest of them with r²SCAN. In r²SCAN, at that k-point, the undistorted cell's highest filled orbital is 70% on S, 18% on Hg and 12% on Zn, counting only what lies within spheres about the atoms.", "No self-trapped hole was found. From the likeliest starting structure it spread too far to count as localised in both functionals, even when the forces that it exerts on the atoms were artificially increased. So the trapping energy is given as 0. A large polaron, wider than the cell, isn't ruled out.", "A starting distortion around a single atom was calculated for S, and for no other element. A lower state may have been missed, since the starting structures covered three of the four sites of S. The valence-band top is mixed with Hg's 5d levels, which r²SCAN puts too high. That favours a free hole, so a hole that would trap itself may have been missed.", "The remaining notes are on the crystal's structure and ground state.", "Without spin–orbit coupling, a narrow gap in r²SCAN of a compound of Sb, Te, Hg or Tl can be too wide as well as too narrow."]}, "run_times": {"this_property": ["Our DFT code, r²SCAN single point (8 atoms, 60 k-points): 12 s on 4 vCPUs (Intel Xeon).", "Our DFT code, r²SCAN DFPT Γ-point phonons, permittivity and Born charges with their ground state (8 atoms, 128 k-points, further k-points of its own for the field's response): 67 s on 16 vCPUs (AMD EPYC)."]}}